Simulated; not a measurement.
{"formula": "ScTi5", "space_group": "P-62m", "property": "Bader charges", "method": {"name": "r²SCAN, with Bader's analysis of an all-electron density by linearised augmented plane waves (LAPW), on the structure that was relaxed by PAW", "program": "The DFT code, after a first analysis in the DFT code", "known_error": "LAPW is used since a first analysis by PAW showed a very flat density between the atoms. There a small change of the density can create, remove or multiply the electrons outside the atoms, and the DFT code warns that even a small error or strain can change an atom's charge by over 1 e. We give no figure for LAPW's own error, and these values are for one functional, one volume and one k-mesh, and for its default basis. A larger basis can still change or remove a faint maximum."}, "notes": ["Sites are numbered by element in the order of the structure's list, and are given only where an element's atoms differ by 0.05 e or more.", "A Bader charge is not an oxidation state: in a salt it's usually smaller, and in an alloy it also counts how the atoms share the space.", "Our own script averages the atoms' charges, and gives any maximum of the density on a bond between two like atoms of a non-metal or metalloid to those atoms.", "Electrons between the atoms, as in an electride, count as an atom's unless the density has a maximum there."], "caution": "The crystal's structure or ground state is in some doubt; see the notes after the results.", "values": {"mean_charges_e": {"Sc": 1.14, "Ti": -0.17}, "charges_of_unlike_sites_e": {"Ti1": -0.27, "Ti2": -0.1}, "mean_basin_volumes_Å3": {"Sc": 12.8, "Ti": 19.1}, "electrons_outside_the_atoms_per_formula_unit": 0.29}, "structure": {"cell": {"a": 5.202, "c": 4.684}, "sites": [["Sc", "1a", 0, 0, 0], ["Ti", "2c", "1/3", "2/3", 0], ["Ti", "3g", 0.3516, 0, 0.5]], "relaxed_in": "r²SCAN", "starting_structure": "a calculated one from the Open Quantum Materials Database"}, "ground_state": {"method": "r²SCAN", "program": "dft", "energy_above_hull_meV_per_atom": 49, "magnetic_order": "antiferromagnetic", "kind_of_order_is_decided_in_this_method": false}, "notes_on_the_results": {"notes": ["The density has maxima away from the nuclei, whose 0.29 electrons per formula unit belong to no atom.", "Those maxima are faint: on the way to a nearby nucleus the density falls by at most 0.04%. The charges of a formula unit's atoms add up to the electrons outside the atoms, and so depend on them too.", "A run by PAW on the same build, with a cutoff of 700 eV, has 0.29 electrons per formula unit outside the atoms, and the same charges within 0.01 e.", "The LAPW run was spin-polarised, and its cell of 6 atoms ended with an absolute magnetisation of 1.70 μB, for the first analysis's 1.45.", "The remaining notes are on the crystal's structure and ground state.", "The magnetic order is undecided, since the lowest states are too close to rank with confidence. DFT often gives a metal weak moments that the real one lacks, so this one's may not be real."]}, "run_times": {"this_property": ["r²SCAN single point with Bader charges (6 atoms, 1,100 k-points, spin-polarised): 2.9 min on 4 vCPUs (AMD EPYC).", "r²SCAN all-electron LAPW single point with Bader charges (6 atoms, 1,100 k-points, spin-polarised): 4.3 min on 4 vCPUs (Intel Xeon).", "r²SCAN single point with Bader charges (6 atoms, 1,100 k-points, spin-polarised, 700 eV cutoff): 88 s on 4 vCPUs (Intel Xeon).", "Together these used 35 vCPU-minutes."]}}